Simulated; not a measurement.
{"formula": "Rb2CeAg2Se4", "space_group": "C2/m", "property": "relaxed structure and formation energy", "method": {"name": "r²SCAN+rVV10", "program": "dft", "known_error": "On compounds with a large volume per atom in our tests, it missed measured formation enthalpies by 0.06 eV per atom and volumes by 1.7% on average. Its competing phases and elements may have used any of our builds. Put on one zero, their energies agreed within 0.13 meV per atom in nine of ten, but about one magnetic run in fifty ended in another state."}, "notes": ["A learned potential took the relaxation's first steps, and DFT finished it. No distortion of lower symmetry was looked for, except any that an order of spins or orbitals brings, so the crystal may be unstable against one.", "The hull is built from a list of measured and predicted phases of these elements, in the same method. Most of those were relaxed by a learned potential and then loosely by DFT, which in a few left the potential's cell as it was.", "In our tests the cohesive energies of 22 transition metals missed by 0.4 eV per atom on average, and a compound carries its elements' errors in proportion.", "A label such as Se1 counts that element's sites, in the structure's order.", "The formation energy is relative to bcc Rb, fcc Ag, fcc Ce and trigonal Se.", "Our list of phases has no other structure of this formula, so none was compared.", "r²SCAN leaves the 4f electron of trivalent Ce at the Fermi level, which can make an insulator a metal. A partly filled 4f shell has several states in r²SCAN, and a calculation can end in one that is up to 0.1 eV per atom above the lowest.", "r²SCAN+rVV10 puts Cu's and Ag's filled d levels too high, so such a compound's gap is typically 0.6 to 1.1 eV too narrow, and can close."], "caution": "Some of these results are doubtful; see the notes after them.", "structure": {"cell": {"a": 15.452, "b": 4.273, "c": 8.092, "beta": 109.59}, "sites": [["Rb", "4i", 0.1346, 0, 0.57], ["Ag", "4i", 0.3183, 0, 0.0155], ["Ce", "2a", 0, 0, 0], ["Se", "4i", 0.1936, 0, 0.1926], ["Se", "4i", 0.4885, 0, 0.2352]], "relaxed_in": "r²SCAN+rVV10", "before_relaxation": {"source": "a calculated one from the Alexandria database", "space_group": "C2/m", "cell": {"a": 15.669, "b": 4.345, "c": 8.218, "beta": 109.31}, "sites": [["Rb", "4i", 0.1358, 0, 0.5717], ["Ag", "4i", 0.3203, 0, 0.0156], ["Ce", "2a", 0, 0, 0], ["Se", "4i", 0.1925, 0, 0.1881], ["Se", "4i", 0.4894, 0, 0.232]]}}, "values": {"formation_energy_eV_per_atom": -1.252, "energy_above_hull_meV_per_atom": 0, "cohesive_energy_eV_per_atom": 3.82, "band_gap_eV": 0.4, "gap_is_direct": false, "least_direct_gap_eV": 0.44, "density_g_per_cm3": 5.56, "volume_Å3_per_atom": 27.96, "magnetic_order": "none", "dimensions_of_bonding": 3, "is_polar": false, "nearest_neighbours_Å": {"Ag–Se": 2.63, "Ce–Se": 2.87, "Rb–Se": 3.45}, "neighbours": {"Rb": "7 Se at 3.45 to 3.59 Å", "Ag": "4 Se (1 at 2.63, 2 at 2.69 and 1 at 2.76 Å), 2 Ag at 2.95 Å and 2 Ce at 3.56 Å [AgSe₄ tetrahedron, angles 105 to 114°]", "Ce": "6 Se (2 at 2.87 and 4 at 2.91 Å) and 4 Ag at 3.56 Å [CeSe₆ octahedron, angles 85 to 95°]", "Se1": "3 Ag (2 at 2.69 and 1 at 2.76 Å), 1 Ce at 2.87 Å and 3 Rb (2 at 3.45 and 1 at 3.47 Å)", "Se2": "1 Ag at 2.63 Å, 2 Ce at 2.91 Å and 4 Rb (2 at 3.56 and 2 at 3.59 Å)"}, "shortest_distances_of_other_pairs_Å": {"Rb–Ag": 3.77, "Rb–Rb": 3.93}, "lowest_mixture_of_other_formulas": [{"formula": "RbCeAgSe3", "space_group": "Cmcm", "share_of_atoms": 0.667, "formation_energy_eV_per_atom": -1.433, "structure_is_by_analogy": true}, {"formula": "RbAgSe", "space_group": "P6_3/mmc", "share_of_atoms": 0.333, "formation_energy_eV_per_atom": -0.8, "structure_is_from": "our own calculations"}], "energy_above_that_mixture_meV_per_atom": -30}, "notes_on_the_results": {"notes": ["With a gap as narrow as this crystal's, r²SCAN+rVV10 can put the wrong valley lowest, as it does in Ge.", "Through its 4 Se, Ag shares edges with 2 Ag and 2 Ce, and corners with 2 Ag (Ag–Se–Ag 105°) and 1 Ce. Through its 6 Se, Ce shares edges with 4 Ag and 2 Ce, and corners with 2 Ag. That count leaves out Rb.", "The relaxed crystal is itself among the listed phases, one from Alexandria.", "No moments survive from a start with parallel spins.", "The band gap is indirect, from Γ to the zone-boundary point k = (0.5, 0.5, −0.5). The least direct gap lies at Γ. Here k is in the reciprocal axes of the conventional cell.", "Its Ce comes out tetravalent, with no moment, which is doubtful in a compound without N, O, F or Cl: in our tests Ce was trivalent in all 30 such compounds that had a gap and a measured structure, though most of their formulas ask for that. So the real crystal, if it exists, may have moments on Ce, and then a narrower gap or none, whatever the method's usual error."]}, "run_times": {"relaxation_and_ground_state": ["The learned potential PET-MAD, first guess at the structure, which DFT may not use (9 atoms): 14 s on 4 vCPUs (AMD EPYC).", "r²SCAN+rVV10 single point, 2 runs (9 atoms): 27 s (160 k-points) and 32 s (36 k-points, spin-polarised) on 4 vCPUs (Intel Xeon).", "r²SCAN+rVV10 single point (9 atoms, 192 k-points): 11 s on 16 vCPUs (Intel Xeon).", "r²SCAN+rVV10 relaxation (9 atoms, 80 k-points, 5 steps): 7 s on 16 vCPUs (AMD EPYC).", "r²SCAN+rVV10 single point with band energies (9 atoms, 96 k-points, bands at 179 k-points): 9 s on 16 vCPUs (Intel Xeon).", "r²SCAN+rVV10 single point with band energies (9 atoms, 96 k-points, bands at 27 k-points): 35 s on 4 vCPUs (Intel Xeon).", "Together these used 14 vCPU-minutes."]}}